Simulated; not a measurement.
{"formula": "La2Ag3ZnSn4", "space_group": "P-4m2", "property": "relaxed structure and formation energy", "method": {"name": "r²SCAN", "program": "dft", "known_error": "On alloys and other crystals with few anions or none in our tests, it missed measured formation enthalpies by 0.05 eV per atom and volumes by 1.5% on average. Its competing phases and elements may have used any of our builds. Put on one zero, their energies agreed within 0.13 meV per atom in nine of ten, but about one magnetic run in fifty ended in another state."}, "notes": ["A learned potential took the relaxation's first steps, and DFT finished it. No distortion of lower symmetry was looked for, except any that an order of spins or orbitals brings, so the crystal may be unstable against one.", "The values with spin–orbit coupling rest on a further run, with no atom moved. All the others leave it out.", "The hull is built from a list of measured and predicted phases of these elements, in the same method. Most of those were relaxed by a learned potential and then loosely by DFT, which in a few left the potential's cell as it was.", "In our tests the cohesive energies of 22 transition metals missed by 0.4 eV per atom on average, and a compound carries its elements' errors in proportion.", "The states at the Fermi level are averaged over about 0.1 eV.", "A label such as Ag1 counts that element's sites, in the structure's order.", "Our list of phases has no other structure of this formula, so none was compared.", "r²SCAN puts grey tin, the reference for Sn, about 0.1 eV per atom too far below white tin, the metal (against the real difference in Mehl et al., arXiv:2010.07168). So a metal's formation energy can be about 0.1 eV too high for each Sn atom, as our fit to measured intermetallics also finds, with a wide scatter. That changes its energy above the hull only where elemental Sn is a competing phase."], "values": {"formation_energy_eV_per_atom": -0.459, "energy_above_hull_meV_per_atom": 25, "cohesive_energy_eV_per_atom": 3.56, "band_gap_eV": 0.0, "states_at_fermi_level_per_eV_per_atom": 0.28, "unenhanced_sommerfeld_coefficient_mJ_per_K2_per_mol_of_atoms": 0.67, "density_g_per_cm3": 7.79, "volume_Å3_per_atom": 24.35, "magnetic_order": "none", "formation_energy_with_spin_orbit_eV_per_atom": -0.46, "band_gap_with_spin_orbit_eV": 0.0, "states_at_fermi_level_with_spin_orbit_per_eV_per_atom": 0.28, "dimensions_of_bonding": 3, "is_polar": false, "nearest_neighbours_Å": {"Ag–Sn": 2.65, "Zn–Sn": 2.76, "La–Sn": 3.46}, "neighbours": {"La": "8 Sn (4 at 3.46 and 4 at 3.80 Å), 6 Ag (4 at 3.51 and 2 at 3.63 Å) and 2 Zn at 3.63 Å [1 more Sn at 4.38 Å]", "Ag1": "4 Sn at 2.76 Å, 4 Zn at 3.22 Å and 4 La at 3.63 Å", "Ag2": "5 Sn (1 at 2.65 and 4 at 2.82 Å) and 4 La at 3.51 Å", "Zn": "4 Sn at 2.76 Å, 4 Ag at 3.22 Å and 4 La at 3.63 Å", "Sn1 and Sn2": "4 Ag at 2.82 Å, 4 Sn at 3.22 Å and 4 La at 3.80 Å [distorted cuboctahedron]", "Sn3": "3 Ag (1 at 2.65 and 2 at 2.76 Å), 2 Zn at 2.76 Å and 4 La at 3.46 Å"}, "lowest_mixture_of_other_formulas": [{"formula": "La2Ag3Sn6", "space_group": "Cmcm", "share_of_atoms": 0.469, "formation_energy_eV_per_atom": -0.433, "structure_is_by_analogy": true}, {"formula": "La3Ag4Sn4", "space_group": "Immm", "share_of_atoms": 0.396, "formation_energy_eV_per_atom": -0.645, "structure_is_from": "the Materials Project"}, {"formula": "LaZn13", "space_group": "Fm-3c", "share_of_atoms": 0.093, "formation_energy_eV_per_atom": -0.249, "structure_is_from": "the Materials Project"}, {"formula": "Ag2Zn", "space_group": "P-62m", "share_of_atoms": 0.042, "formation_energy_eV_per_atom": -0.038, "structure_is_from": "Alexandria"}], "energy_above_that_mixture_meV_per_atom": 25}, "structure": {"cell": {"a": 4.556, "c": 11.731}, "sites": [["La", "2g", 0, 0.5, 0.2405], ["Ag", "1a", 0, 0, 0], ["Ag", "2g", 0, 0.5, 0.6414], ["Zn", "1b", 0.5, 0.5, 0], ["Sn", "1c", 0.5, 0.5, 0.5], ["Sn", "1d", 0, 0, 0.5], ["Sn", "2g", 0, 0.5, 0.8674]], "relaxed_in": "r²SCAN", "before_relaxation": {"source": "a calculated one from the Alexandria database", "space_group": "P-4m2", "cell": {"a": 4.574, "c": 11.828}, "sites": [["La", "2g", 0, 0.5, 0.2409], ["Ag", "1a", 0, 0, 0], ["Ag", "2g", 0, 0.5, 0.6422], ["Zn", "1b", 0.5, 0.5, 0], ["Sn", "1c", 0.5, 0.5, 0.5], ["Sn", "1d", 0, 0, 0.5], ["Sn", "2g", 0, 0.5, 0.8671]]}}, "notes_on_the_results": {"notes": ["The formation energy is relative to double hcp La, fcc Ag, hcp Zn and grey Sn.", "No lower state came from starting with parallel spins."]}, "run_times": {"relaxation_and_ground_state": ["The learned potential PET-MAD, first guess at the structure, which DFT may not use (10 atoms): 11 s on 4 vCPUs (AMD EPYC).", "r²SCAN single point, 5 runs (10 atoms): from 13 s (36 k-points, spin-polarised) to 36 s (384 k-points) on 4 vCPUs (AMD EPYC), summing to 1.9 min.", "r²SCAN relaxation (10 atoms, 192 k-points, 5 steps): 16 s on 16 vCPUs (AMD EPYC).", "r²SCAN single point with band energies (10 atoms, 196 k-points, bands at 93 k-points): 15 s on 16 vCPUs (AMD EPYC).", "r²SCAN single point with density of states (10 atoms, 147 k-points, 1,176-point k-mesh for the density of states): 17 s on 16 vCPUs (AMD EPYC).", "r²SCAN+SOC single point with density of states (10 atoms, 147 k-points, 1,176-point k-mesh for the density of states): 49 s on 16 vCPUs (AMD EPYC).", "Together these used 34 vCPU-minutes."]}}